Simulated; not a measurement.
{"formula": "ScVSn", "space_group": "P4/nmm", "property": "optical response and colour of a metal", "method": {"name": "r²SCAN", "program": "dft", "known_error": "In our tests on 21 metals, its reflectance near 633 nm missed the measured one by 4 percentage points in the median, but by 19 to 28 in copper, TiN and AuAl₂, and in an earlier test by 38 in VN."}, "notes": ["The spectrum is that of independent particles, without local fields or spin–orbit coupling. The free electrons' damping isn't calculated, but taken as 0.1 eV. The transitions between bands are smeared by 0.1 eV, and their lifetimes, which would smooth peaks and dips, are left out.", "A reflectance is a flat surface's at normal incidence, and the colour is that of its mirror reflection in daylight. They and ε are means over polarisations. The film is free-standing and has that mean ε, and the sunlight is AM1.5G. The sphere is far smaller than the wavelength, and a value for a range is a mean over photon energy. The dip is the lowest clear local minimum from 390 to 750 nm, and its place is only rough.", "These are the figures of the magnetic order that is given, and can change much with that order. The plasma energy and colour can be far off if the moments are false.", "The lowest plasmon is taken as the first energy at which ε₁ rises through zero with an ε₂ under 2, or under 5 if that zero is sharp. The strongest peak of energy loss can lie far higher. Over 8 eV ε₁ often grazes zero, so the plasmon can be many eV wide, and another zero could have counted. Its energy hasn't been tested against measurement.", "The remaining notes are on the crystal's structure and ground state.", "r²SCAN can give a metal moments that are too large, or that the real one lacks, and can choose the wrong order.", "r²SCAN's large moments on V made several metals' volumes over 5% too large in our tests."], "structure": {"origin_choice": 2, "cell": {"a": 4.052, "c": 7.516}, "sites": [["Sc", "2c", 0.25, 0.25, 0.3403], ["V", "2a", 0.75, 0.25, 0], ["Sn", "2c", 0.25, 0.25, 0.7402]], "relaxed_in": "r²SCAN", "starting_structure": "a guess, made by putting other elements into a known structure and scaling its cell"}, "values": {"unscreened_plasma_energy_of_free_electrons_eV": 2.4, "polarisation_of_plasmon_and_onset": "none, as they are those of the mean ε", "lowest_plasmon_eV": 15.33, "interband_onset_eV": null, "reflectance_percent": {"450 nm": 47, "550 nm": 42, "633 nm": 53, "650 nm": 54}, "permittivity_at_633_nm": {"ε1": 0.57, "ε2": 20}, "dip_in_reflectance": {"wavelength_nm": 530, "reflectance_percent": 41}, "interband_ε2": {"0.5 eV": 11, "0.75 eV": 23, "1 eV": 33, "1.25 eV": 21, "1.5 eV": 20, "2 eV": 18, "3 eV": 15, "5 eV": 8.2}, "colour_CIELAB": {"L*": 73, "a*": 8, "b*": -1, "C*": 8}, "sunlight_absorbed_by_an_opaque_piece_percent": 50, "daylight_through_a_10_nm_film_percent": 30, "width_of_hyperbolic_range_eV": 0.0, "absorption_of_a_small_sphere_in_water_um2_per_um3": {"400 to 700 nm": 14, "700 to 1350 nm": 4.9}, "mean_interband_ε2_from_800_to_2500_nm": 23}, "ground_state": {"method": "r²SCAN", "program": "dft", "energy_above_hull_meV_per_atom": 58, "magnetic_order": "antiferromagnetic"}, "notes_on_the_results": {"notes": ["The mean ε₁ first rises through zero at 0.48 eV, but with an ε₂ of 16 that is too damped to count as a plasmon. The lowest zero that is sharp, or has little loss, is the plasmon at 15.33 eV.", "Up to 8 eV, the mean ε₂ of the transitions between bands has local peaks of 33 at 1.0 eV and 24 at 1.8 eV. It is already over 1 at 0.3 eV, the lowest energy that is looked at, so no onset is given. A clear window, in which it stays under 1 just above the plasmon, is looked for only where the plasmon lies under 5 eV.", "At 633 nm, depending on the polarisation, it reflects 54% across c and 51% along c, a contrast of 2 points by the unrounded values.", "Between 0.5 and 5 eV, a small sphere of it in water absorbs with its most prominent peak at 3.92 eV, where its cross-section for each volume is 45 μm² per μm³ and ε is −0.37 + 6.8i for the polarisation that absorbs most. The sphere's plasmon needs ε₁ near −3.5 and a small ε₂.", "From 5.06 eV to 6.06 eV, ε₁ is negative for one polarisation and positive for another, and that is the widest of several such stretches. But to count as hyperbolic it has to be larger in size than ε₂ in both, and no such range is 0.05 eV wide. Within that stretch it comes nearest at 5.88 eV, where ε is −1.2 + 6.8i across c and 2.4 + 8.8i along c."]}, "run_times": {"this_property": ["r²SCAN single point with independent-particle optics (6 atoms, 720 k-points, 180-point k-mesh for the optics, 95 bands, k·p interpolation between the k-points, spin-polarised): 72 s on 4 vCPUs (AMD EPYC)."]}}